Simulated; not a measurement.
{"formula": "MnF2", "space_group": "P4_2/mnm", "property": "orbital make-up of the electronic states", "method": {"name": "r²SCAN+U (U = 1.7 eV on Mn), with Löwdin's projections of the states", "program": "our DFT code", "known_error": "In our tests on eleven compounds of Cr to Ni, VASP's U, which acts on other orbitals than our DFT code's, gave the d states 1 to 9 points more of the valence edge, in one made the lowest empty state another band's, and moved the d states' centre up by up to 0.4 eV and the anion's p down by up to 0.6 in the five where those were compared, while another choice of orbitals often changes a share by 10 to 60% of itself."}, "notes": ["Our DFT code projects the states on free atoms' orbitals, made orthogonal by Löwdin's method, and our own script averages over energy, so counts and shares are approximate.", "A shell's centre is the mean energy of the middle 80% of its filled states, over all its element's atoms, and its marks are the means around their 10% and 90% points. Its count includes its share of the bonds, so a formally empty shell has one too.", "What a shell has below the lowest energy that is counted, as in the 2s bands of N, O and F, is left out, so its count can be short.", "Energies are from the valence-band top, and states are counted down to −12 eV. A shell may have gaps between its marks, so its centre is a mean and needn't be a level. Weight in a distant band can pull a mark far out, and the centre too.", "The U lowers the filled states of the shell that it acts on and raises the empty ones, so these figures depend on its size.", "The shares of the highest filled and the lowest empty state are means over any states that are degenerate with them. Those within 0.3 eV can differ, since a flatter band nearby can outweigh that state.", "The remaining notes are on the crystal's structure and ground state.", "In our tests on five chlorides and bromides, the gap in r²SCAN with a U was up to 1.5 eV too narrow. We have tested no fluoride, whose gap may be several eV too narrow.", "r²SCAN+U can choose the wrong magnetic order, or give one to a crystal that really has none."], "caution": "Some of these results are doubtful; see the notes after them.", "values": {"filled_shells": {"Mn 3d": {"electrons_per_atom": 5.1, "centre_eV": -1.73, "lower_mark_eV": -5.1, "upper_mark_eV": -0.2}, "F 2p": {"electrons_per_atom": 5.8, "centre_eV": -4.5, "lower_mark_eV": -5.8, "upper_mark_eV": -2.7}}, "shares_within_0.3_eV_of_the_valence_band_top_percent": {"Mn 3d": 71, "F 2p": 27, "the rest": 2}, "shares_within_0.3_eV_of_the_conduction_band_bottom_percent": {"F 2p": 2, "Mn 3d": 1, "the rest": 97}, "shares_of_the_highest_filled_state_percent": {"Mn 3d": 67, "F 2p": 32, "the rest": 1}, "shares_of_the_lowest_empty_state_percent": {"Mn 3d": 1, "F 2p": 1, "the rest": 99}}, "structure": {"cell": {"a": 4.887, "c": 3.319}, "sites": [["Mn", "2a", 0, 0, 0], ["F", "4f", 0.3051, 0.3051, 0]], "relaxed_in": "r²SCAN+U (U = 1.7 eV on Mn)", "starting_structure": "a measured one from the Crystallography Open Database"}, "ground_state": {"method": "r²SCAN+U", "program": "our DFT code", "energy_above_hull_meV_per_atom": 0, "magnetic_order": "antiferromagnetic"}, "notes_on_the_results": {"notes": ["The rest of the states lies in shells that aren't named, such as most elements' outer s, or in no orbital, as between the atoms. At the conduction-band bottom it is so large that the named shells are a poor description. Most metals' empty p shells aren't projected on, so their neighbours' counts and shares take in part of that weight."]}, "run_times": {"this_property": ["Our DFT code, r²SCAN+U single point with density of states (6 atoms, 200 k-points, 2,448-point k-mesh for the density of states, spin-polarised): 14 s on 16 vCPUs (Intel Xeon)."]}}